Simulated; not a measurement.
{"material": "amorphous La₀.₇Si₀.₃O₁.₆₅ on GaN", "family": "amorphous insulators on GaN and silicon carbide", "design": {"channel": "GaN", "host": "La", "guest": "Si", "share": 0.3, "nitrogen": 0}, "what": "one cell of amorphous La₀.₇Si₀.₃O₁.₆₅", "formula": "La26O61Si11", "method": "Quenched from the melt with the learned potential PET-MAD, which also gave the vibrations, and relaxed with its cell in r²SCAN (our DFT code). The gap with vibrations is from one snapshot, so its difference from the gap at rest is noisy. A gap is at Γ. It passes over one filled level for every 20 anions, and up to as many empty ones that are spread over fewer than ten atoms. The optical permittivity is from r²SCAN in VASP.", "check_against_measurements": {"summary": "Barriers for holes were compared with 18 photoemission values from three groups, mostly of simple oxides on GaN. A change of insulator within one group's values was 0.63 eV off, against 1.03 eV for predicting no change, but among the metal oxides alone it was hardly better than predicting no change. Barriers for electrons failed the same check (1.6 eV off, no better than no change), and oxynitrides, the interface's own dipole and the other properties are unchecked.", "properties": {"barrier for holes": {"bar": "missed, with an error in a change of 0.63 eV, where 0.5 was allowed and predicting no change gives 1.03", "least_change_taken_as_resolved": "0.65 eV"}}, "failed": {"barrier for electrons": "an error in a change of 1.63 eV, against a bar of 0.50 and 1.60 for predicting no change"}}, "known_limit": "Against 12 measured cases on GaN and SiC, ten of this method's conduction edges were within about 0.8 eV, as often high as low. MgO's was about 3 eV too low, and that of an oxide of Al and Ti 1.5 eV too high. So a change in the barrier for electrons between insulators was no better than predicting none.", "caveats": ["By our own rule, a cell is partly crystallised if its cations' strongest Bragg peak is over half a perfect crystal's. Glassy ones have 0.15 to 0.4 of it, and some lie between.", "The hybrid's gaps of these glasses can miss those of real films by about 2 eV either way. Silica's is 9.9 eV against a measured 8.9 (Afanas'ev and Stesmans, 2000), and MgO's barriers on GaN are 2.3 eV for holes and 0.1 for electrons, against a measured 1.2 and 2.8 (Supardan and colleagues, 2019)."], "quench_ps": 14.7, "partly_crystallised": false, "density_g_cm3": 5.331, "optical_permittivity_zz": 3.769, "gap_ev": {"r2scan": 4.535, "hse06": 5.613, "dielectric_dependent_pbe0": 6.497, "dielectric_dependent_pbe0_with_vibrations": 6.182}, "cations": {"La": {"anions_around": 7.308, "median_bond_angstrom": 2.527}, "Si": {"anions_around": 4.0, "median_bond_angstrom": 1.631}}, "largest_force_left_ev_angstrom": 0.037, "structure_from_learned_potential": {"lattice_angstrom": [[11.475, 0.0, 0.0], [0.0, 11.475, 0.0], [0.0, 0.0, 11.475]], "sites_fractional": [["O", 0.1842, 0.7639, 0.2955], ["La", 0.6284, 0.3592, 0.5244], ["La", 0.1325, 0.1974, 0.4558], ["La", 0.061, 0.5573, 0.9484], ["O", 0.885, 0.6121, 0.828], ["O", 0.6941, 0.4962, 0.6668], ["Si", 0.1469, 0.0427, 0.2192], ["La", 0.2728, 0.7685, 0.107], ["La", 0.8562, 0.944, 0.6248], ["Si", 0.6185, 0.9414, 0.3878], ["O", 0.8279, 0.4437, 0.1781], ["O", 0.7745, 0.1338, 0.1168], ["La", 0.1199, 0.2589, 0.8182], ["La", 0.7898, 0.1782, 0.8495], ["O", 0.1269, 0.3648, 0.0012], ["O", 0.6953, 0.0011, 0.4901], ["O", 0.2693, 0.0236, 0.2901], ["O", 0.6519, 0.2885, 0.9325], ["La", 0.9677, 0.2622, 0.0857], ["O", 0.749, 0.6202, 0.0454], ["La", 0.0141, 0.9179, 0.9428], ["La", 0.2725, 0.4929, 0.4537], ["O", 0.3093, 0.2764, 0.5203], ["O", 0.2285, 0.9644, 0.8147], ["O", 0.6749, 0.2508, 0.3421], ["Si", 0.8693, 0.2495, 0.594], ["O", 0.4304, 0.4486, 0.5977], ["O", 0.4034, 0.6289, 0.3259], ["O", 0.123, 0.9377, 0.1238], ["La", 0.988, 0.8158, 0.2787], ["O", 0.1534, 0.1222, 0.6567], ["O", 0.3209, 0.6699, 0.5611], ["Si", 0.8062, 0.7246, 0.7924], ["O", 0.8775, 0.8605, 0.4374], ["O", 0.4897, 0.9962, 0.4033], ["O", 0.9661, 0.258, 0.2974], ["La", 0.4431, 0.0417, 0.1858], ["O", 0.8878, 0.3702, 0.9298], ["O", 0.7423, 0.2069, 0.6398], ["O", 0.2947, 0.5576, 0.0178], ["Si", 0.7417, 0.9957, 0.1266], ["La", 0.767, 0.6821, 0.4624], ["O", 0.9806, 0.1238, 0.9202], ["O", 0.5942, 0.5499, 0.4347], ["O", 0.9411, 0.2902, 0.7078], ["La", 0.4578, 0.2699, 0.8904], ["O", 0.4589, 0.2387, 0.1039], ["O", 0.3588, 0.9486, 0.0056], ["La", 0.8347, 0.1232, 0.3478], ["O", 0.4314, 0.8453, 0.2122], ["O", 0.1353, 0.7507, 0.9351], ["Si", 0.8362, 0.5842, 0.1491], ["O", 0.6345, 0.9503, 0.0481], ["O", 0.6127, 0.8021, 0.3845], ["O", 0.0458, 0.917, 0.7102], ["O", 0.8449, 0.8458, 0.8522], ["O", 0.51, 0.8419, 0.6717], ["O", 0.4449, 0.0536, 0.8254], ["La", 0.9826, 0.4527, 0.3367], ["O", 0.1146, 0.5549, 0.748], ["O", 0.3852, 0.6472, 0.8138], ["O", 0.4979, 0.479, 0.9263], ["O", 0.1547, 0.1736, 0.1652], ["O", 0.8467, 0.3574, 0.5057], ["La", 0.3383, 0.823, 0.4097], ["La", 0.5176, 0.6345, 0.6504], ["La", 0.6331, 0.3298, 0.1708], ["Si", 0.3242, 0.0319, 0.8979], ["O", 0.274, 0.1583, 0.9314], ["La", 0.9502, 0.5049, 0.6432], ["Si", 0.5029, 0.5297, 0.3249], ["O", 0.9752, 0.6145, 0.1346], ["La", 0.217, 0.7262, 0.7254], ["O", 0.3035, 0.3301, 0.7538], ["La", 0.534, 0.0411, 0.6269], ["O", 0.4946, 0.2456, 0.6645], ["La", 0.602, 0.7344, 0.1702], ["O", 0.6738, 0.9865, 0.2604], ["O", 0.0418, 0.0281, 0.3151], ["La", 0.2793, 0.357, 0.1373], ["O", 0.8571, 0.9171, 0.1287], ["O", 0.6854, 0.0086, 0.7605], ["O", 0.8218, 0.742, 0.652], ["O", 0.4721, 0.7019, 0.0118], ["O", 0.0914, 0.3891, 0.5071], ["O", 0.5768, 0.5322, 0.2038], ["Si", 0.4124, 0.5907, 0.943], ["O", 0.1786, 0.4336, 0.2799], ["O", 0.6684, 0.6951, 0.8166], ["O", 0.7996, 0.6671, 0.2604], ["La", 0.5644, 0.8689, 0.8678], ["Si", 0.167, 0.9858, 0.6822], ["La", 0.7178, 0.4863, 0.885], ["O", 0.9333, 0.1387, 0.5318], ["O", 0.2434, 0.9143, 0.5896], ["O", 0.4427, 0.4023, 0.3323], ["O", 0.9508, 0.6015, 0.4692], ["Si", 0.3772, 0.3217, 0.6343]]}, "structure_after_r2scan": {"lattice_angstrom": [[11.315, 0.03, -0.12], [0.03, 11.439, -0.336], [-0.12, -0.336, 11.794]], "sites_fractional": [["O", 0.1852, 0.7907, 0.2802], ["La", 0.6336, 0.3389, 0.5286], ["La", 0.1804, 0.1382, 0.4769], ["La", 0.0516, 0.5668, 0.9482], ["O", 0.8802, 0.6274, 0.8226], ["O", 0.7238, 0.4456, 0.6867], ["Si", 0.1291, 0.0895, 0.2047], ["La", 0.2669, 0.7925, 0.0913], ["La", 0.8566, 0.9454, 0.6168], ["Si", 0.6021, 0.922, 0.3957], ["O", 0.9362, 0.5106, 0.1456], ["O", 0.6395, 0.0953, 0.1078], ["La", 0.1285, 0.2756, 0.8122], ["La", 0.7763, 0.205, 0.8066], ["O", 0.1135, 0.3724, 0.9897], ["O", 0.6819, 0.9742, 0.5002], ["O", 0.2601, 0.1054, 0.2669], ["O", 0.6786, 0.3008, 0.9665], ["La", 0.9308, 0.2863, 0.0479], ["O", 0.7465, 0.6138, 0.0565], ["La", 0.0021, 0.922, 0.933], ["La", 0.2913, 0.4626, 0.4545], ["O", 0.368, 0.21, 0.5641], ["O", 0.234, 0.9607, 0.8211], ["O", 0.645, 0.2126, 0.354], ["Si", 0.8978, 0.2259, 0.572], ["O", 0.4414, 0.4276, 0.6093], ["O", 0.4228, 0.6141, 0.3336], ["O", 0.1169, 0.9762, 0.1126], ["La", 0.9925, 0.8526, 0.2664], ["O", 0.1496, 0.1151, 0.6805], ["O", 0.3159, 0.6529, 0.558], ["Si", 0.7955, 0.7289, 0.7777], ["O", 0.8972, 0.8579, 0.4421], ["O", 0.4709, 0.9796, 0.4144], ["O", 0.8431, 0.2805, 0.2284], ["La", 0.4469, 0.0548, 0.204], ["O", 0.8941, 0.4002, 0.8903], ["O", 0.7687, 0.1763, 0.6054], ["O", 0.2759, 0.5645, 0.0112], ["Si", 0.7106, 0.9792, 0.1398], ["La", 0.7857, 0.6819, 0.4387], ["O", 0.947, 0.1279, 0.8991], ["O", 0.6065, 0.5556, 0.4805], ["O", 0.9574, 0.2867, 0.6848], ["La", 0.475, 0.2647, 0.9194], ["O", 0.4448, 0.2576, 0.1188], ["O", 0.3649, 0.965, 0.0149], ["La", 0.8245, 0.1219, 0.3429], ["O", 0.4205, 0.8488, 0.2148], ["O", 0.1349, 0.7617, 0.9142], ["Si", 0.8668, 0.6349, 0.1317], ["O", 0.6683, 0.8679, 0.0615], ["O", 0.5948, 0.7815, 0.3872], ["O", 0.0535, 0.8998, 0.7074], ["O", 0.8263, 0.8583, 0.8321], ["O", 0.5005, 0.8429, 0.6872], ["O", 0.4444, 0.0594, 0.8374], ["La", 0.994, 0.412, 0.3338], ["O", 0.1049, 0.5356, 0.7513], ["O", 0.3739, 0.63, 0.8122], ["O", 0.4883, 0.4768, 0.9406], ["O", 0.0955, 0.2172, 0.1595], ["O", 0.8649, 0.3191, 0.4777], ["La", 0.3416, 0.7972, 0.4043], ["La", 0.5106, 0.6411, 0.6552], ["La", 0.633, 0.3175, 0.1941], ["Si", 0.3235, 0.039, 0.9076], ["O", 0.2676, 0.166, 0.9418], ["La", 0.923, 0.494, 0.6546], ["Si", 0.5336, 0.5293, 0.3591], ["O", 0.9628, 0.7252, 0.0795], ["La", 0.2021, 0.7081, 0.7266], ["O", 0.3269, 0.3213, 0.7724], ["La", 0.5092, 0.0344, 0.631], ["O", 0.5402, 0.2513, 0.7085], ["La", 0.5869, 0.7173, 0.1722], ["O", 0.657, 0.9588, 0.2725], ["O", 0.0445, 0.062, 0.3113], ["La", 0.257, 0.3588, 0.1262], ["O", 0.8504, 0.9929, 0.1618], ["O", 0.6753, 0.0286, 0.7617], ["O", 0.8047, 0.7308, 0.6397], ["O", 0.4571, 0.7022, 0.0123], ["O", 0.1353, 0.3281, 0.4728], ["O", 0.631, 0.53, 0.2598], ["Si", 0.3974, 0.5881, 0.9419], ["O", 0.1891, 0.4522, 0.2825], ["O", 0.6594, 0.6955, 0.8096], ["O", 0.8264, 0.7058, 0.2487], ["La", 0.5862, 0.892, 0.8725], ["Si", 0.1722, 0.9781, 0.6927], ["La", 0.7096, 0.4973, 0.8909], ["O", 0.9635, 0.1109, 0.5182], ["O", 0.2514, 0.9302, 0.5865], ["O", 0.4814, 0.3975, 0.3647], ["O", 0.941, 0.5551, 0.4666], ["Si", 0.4112, 0.3047, 0.6649]]}, "run_times": ["r²SCAN and HSE06 on the channel's crystal in our DFT code (4 atoms): 11 s on 16 vCPUs (Intel Xeon).", "melt, quench and vibrations of the glass with PET-MAD, 6 runs (98 atoms): 1,743 to 2,119 s each on 4 vCPUs (AMD EPYC).", "r²SCAN relaxation of the glass in our DFT code, 6 runs (98 atoms): 202 to 848 s each on 16 vCPUs (AMD EPYC, Intel Xeon).", "levels of the glass in our DFT code, once with HSE06 and twice with dielectric-dependent PBE0, 6 runs (98 atoms): 207 to 514 s each on 16 vCPUs (AMD EPYC).", "melt and quench of the insulator on the channel with PET-MAD, 10 runs (283 atoms): 1,240 to 1,668 s each on 16 vCPUs (AMD EPYC).", "r²SCAN relaxation of the stack in our DFT code, 10 runs (373 atoms): 466 to 1,004 s each on 16 vCPUs (AMD EPYC, Intel Xeon)."]}